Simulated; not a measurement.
{"formula": "Mg2Au6ZnAl", "space_group": "P-1", "property": "Mössbauer parameters", "of": {"nucleus": "197Au"}, "method": {"name": "r²SCAN", "program": "dft", "known_error": "Those of linear gold(I) were 11 to 38% too small, and those of square-planar gold(III) up to 1.9 mm/s off, most of all where the measured one is near zero."}, "notes": ["Spin–orbit coupling is left out, which can move the gradients at and beside Au. In our tests it moved some heavy elements' by next to nothing, and Bi's in Bi₂Se₃ by over half.", "Where the asymmetry is near 1, the signs and Vzz's axis say little.", "The line was fitted to shifts from −1.47 to +2.45 mm/s, so one outside that range may be further off."], "values": {"sites": {"Au1": {"isomer_shift_mm_per_s": null, "quadrupole_splitting_mm_per_s": -1.29, "Vzz_1e21_V_per_m2": -11.1, "asymmetry": 0.79, "Vzz_axis": "at 35° to its shortest bond (to Al)"}, "Au2": {"isomer_shift_mm_per_s": null, "quadrupole_splitting_mm_per_s": -0.84, "Vzz_1e21_V_per_m2": -7.02, "asymmetry": 0.88, "Vzz_axis": "at 75° to its shortest bond (to Mg)"}, "Au3": {"isomer_shift_mm_per_s": null, "quadrupole_splitting_mm_per_s": 0.96, "Vzz_1e21_V_per_m2": 8.46, "asymmetry": 0.68, "Vzz_axis": "at 53° to its shortest bond (to Zn)"}}}, "structure": {"cell": {"a": 4.823, "b": 5.132, "c": 7.346, "alpha": 72.26, "beta": 78.14, "gamma": 84.34}, "sites": [["Mg", "2i", 0.0535, 0.3882, 0.2134], ["Au", "2i", 0.0532, 0.7902, 0.3874], ["Au", "2i", 0.4398, 0.8867, 0.7037], ["Au", "2i", 0.4385, 0.3064, 0.8964], ["Zn", "1a", 0, 0, 0], ["Al", "1h", 0.5, 0.5, 0.5]], "relaxed_in": "r²SCAN", "starting_structure": "a calculated one from the Alexandria database"}, "ground_state": {"method": "r²SCAN", "program": "dft", "energy_above_hull_meV_per_atom": 64, "magnetic_order": "none"}, "notes_on_the_results": {"notes": ["The parameters are for atoms at rest. Velocities are for the γ ray of 77.3 keV. The splitting has the sign of eQVzz, for the ground level's tabulated quadrupole moment Q of +547 mb (Stone, IAEA, INDC(NDS)-0833, 2021). A site's number counts its element's sites in the structure's order.", "At Au1 the isomer shift comes out as +2.66 mm/s.", "At Au2 the isomer shift comes out as +1.50 mm/s.", "At Au3 the isomer shift comes out as +2.11 mm/s.", "By Löwdin's projections in the DFT code, Au1's d orbitals hold 9.75 electrons, and dxy + dx²−y² − (dxz + dyz)/2 − dz² is +0.02, with z along the axis of Vzz; Au2's d orbitals hold 9.75 electrons, and dxy + dx²−y² − (dxz + dyz)/2 − dz² is 0.00, with z along the axis of Vzz; Au3's d orbitals hold 9.76 electrons, and dxy + dx²−y² − (dxz + dyz)/2 − dz² is −0.01, with z along the axis of Vzz. These counts move charge from anions to cations, so they compare only between sites with like neighbours, and to about 0.03 electron. A positive imbalance makes Vzz more positive, but uneven p orbitals, which aren't counted, often outweigh it.", "The isomer shift is against a source in Pt, from the density at the nucleus by a straight line that is fitted to the measured shifts of 12 sites. It misses those by nearly a fifth of their range, so the shift isn't given as a value."]}, "run_times": {"this_property": ["r²SCAN single point with electric field gradients (10 atoms, 2,640 k-points): 3.0 min on 16 vCPUs (Intel Xeon).", "r²SCAN single point with electric field gradients on a coarser k-mesh as a check (10 atoms, 1,232 k-points): 89 s on 16 vCPUs (Intel Xeon).", "r²SCAN single point (10 atoms, 540 k-points): 23 s on 16 vCPUs (AMD EPYC).", "Together these used 78 vCPU-minutes."]}}